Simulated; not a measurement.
{"formula": "Sr3P2", "space_group": "I-42d", "property": "orbital make-up of the electronic states", "method": {"name": "r²SCAN+rVV10, with Löwdin's projections of the states", "program": "our DFT code", "known_error": "In our tests on 61 crystals, our DFT code and VASP agreed within 0.05 eV on a centre and 1 point on a share nine times in ten, but another choice of orbitals often changes a share by 10 to 60% of itself, and typically moves a centre by 0.1 eV, or by 0.3 for an early metal's d and 0.7 for a metal's p."}, "notes": ["Our DFT code projects the states on free atoms' orbitals, made orthogonal by Löwdin's method, and our own script averages over energy, so counts and shares are approximate.", "A shell's centre is the mean energy of the middle 80% of its filled states, over all its element's atoms, and its marks are the means around their 10% and 90% points. Its count includes its share of the bonds, so a formally empty shell has one too.", "Energies are from the valence-band top, and states are counted down to −17 eV. A shell may have gaps between its marks, so its centre is a mean and needn't be a level. Weight in a distant band can pull a mark far out, and the centre too.", "The shares of the highest filled and the lowest empty state are means over any states that are degenerate with them. Those within 0.3 eV can differ, since a flatter band nearby can outweigh that state.", "The rest of the states lies in shells that aren't named, such as most elements' outer s, or in no orbital, as between the atoms. Most metals' empty p shells aren't projected on, so their neighbours' counts and shares take in part of that weight.", "The empty d shell of Sr is projected on for the shares, and not for the counts.", "The d shell of Sr is wide enough to take in part of the neighbours' states, so its weight in the filled states can be too high."], "caution": "The crystal's structure or ground state is in some doubt; see the notes after the results.", "values": {"filled_shells": {"P 3p": {"electrons_per_atom": 4.9, "centre_eV": -1.12, "lower_mark_eV": -2.1, "upper_mark_eV": -0.4}}, "shares_within_0.3_eV_of_the_valence_band_top_percent": {"P 3p": 76, "Sr 4d": 20, "the rest": 4}, "shares_within_0.3_eV_of_the_conduction_band_bottom_percent": {"Sr 4d": 62, "P 3p": 14, "the rest": 24}, "shares_of_the_highest_filled_state_percent": {"P 3p": 82, "Sr 4d": 14, "the rest": 4}, "shares_of_the_lowest_empty_state_percent": {"Sr 4d": 58, "P 3p": 6, "the rest": 37}}, "structure": {"cell": {"a": 9.299, "c": 27.779}, "sites": [["Sr", "16e", 0.0616, 0.1889, 0.065], ["Sr", "16e", 0.0688, 0.1913, 0.3902], ["Sr", "16e", 0.0818, 0.1624, 0.7313], ["P", "8c", 0, 0, 0.1633], ["P", "8d", 0.379, 0.25, 0.125], ["P", "16e", 0.1469, 0.2393, 0.2875]], "relaxed_in": "r²SCAN+rVV10", "starting_structure": "a calculated one from the Materials Project"}, "ground_state": {"method": "r²SCAN+rVV10", "program": "our DFT code", "energy_above_hull_meV_per_atom": 0, "magnetic_order": "none"}, "notes_on_the_results": {"notes": ["The remaining notes are on the crystal's structure and ground state.", "An estimate puts this formula's other structure higher. It rests on a stored DFT result in our DFT code's r²SCAN, shifted by a fit to the scale of our DFT code's r²SCAN+rVV10. Only the shift depends on a structure that a learned potential relaxed.", "In r²SCAN+rVV10, a gap as narrow as this crystal's is often half the real one, or less."]}, "run_times": {"this_property": ["Our DFT code, r²SCAN+rVV10 single point with density of states, 2 runs (40 atoms, 4×4×4 k-mesh, 7×7×7 k-mesh for the density of states): 5.8 to 6.6 min each on 16 vCPUs (AMD EPYC).", "Of these, the runs added for the analysis of the shells (methods run: r²SCAN+rVV10) used 1.8 vCPU-hours.", "Of these, the runs added for the analysis of the band edges (methods run: r²SCAN+rVV10) used 94 vCPU-minutes.", "A calculation may also rest on runs that weren't added for it."]}}